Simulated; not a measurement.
{"step": "Ni(CH2CHCH2)(Cp)* → Ni(Cp)* + CH2CHCH2*", "abbreviations": {"Cp": "cyclopentadienyl, C5H5"}, "face": "Ni(111)", "about": "Part of a network of reactions for the thermal atomic layer deposition of Ni on itself. The slab was cut from the crystal at rev-vdW-DF2's lattice (a = 3.497 Å), and is 6.1 Å thick, with its lowest 50% of atoms held. It's a magnet in rev-vdW-DF2, with up to 0.7 μB on an atom, and the learned potentials that proposed its structures take no spin. In rev-vdW-DF2's tests of this slab with Cl, CO and an adatom, a finer k-mesh than the energies' moved an energy of adsorption by up to 0.01 eV (0.8%), a wider cell (where the site was the same) by 0.007 eV (0.4%), and more held layers by 0.01 eV (0.6%), where the percentages are of those energies' mean size. r²SCAN+rVV10 makes the clean slab a stronger magnet than rev-vdW-DF2 does (0.81 μB an atom against 0.65), and can stand apart on it: counted from CH₄ and H₂, it puts a C atom 0.48 eV higher, against at most 0.13 on the pure metals without spin.", "method": "Plane-wave PAW DFT in our DFT code. rev-vdW-DF2 made the structures and vibrations, from starts that learned potentials proposed, and r²SCAN+rVV10, optB88-vdW and RPBE are single points on those structures. optB88-vdW is close kin to rev-vdW-DF2, so their agreement shows little, and RPBE has no dispersion, so it binds large fragments too weakly. A star marks what is adsorbed. Each fragment is alone in its cell on a clean face, where a film that grows is crowded and rough. Energies are electronic, with no zero-point energy unless they say so. The slab is Ni64, with its lowest 32 atoms held, in a cell of 0.85 nm² by 25 Å, with a dipole correction. Its k-mesh is 2×2 shifted for structures and 3×3 shifted for energies, which are extrapolated from a Gaussian smearing of 0.2 eV. Each energy had a search for lower electronic states. rev-vdW-DF2's also tested for a magnet, and the other methods have spin only where it found one. Wavenumbers are with the slab held still, so by the reduced mass the stretch of a bond to one of its atoms is too low, by up to about half where that atom is much the lighter. Reactants and products are each at their lowest found, and apart, from runs that aren't among those timed here. For a metal complex that any cycle doses, a whole silane, H2, O2, O3 and N2O, that is only among the forms in which it lands from the gas. Free molecules and solids were relaxed in rev-vdW-DF2 too, in cells and meshes of their own, and each method has one cutoff for them and the slab. Atoms count as bonded within 1.22 times the sum of their covalent radii plus 0.1 Å, and hollows of different stacking aren't told apart.", "search": "The learned potential PET-MAD began 32 scans, and refined the lowest, which it also tried at 24 other places. Another learned potential climbed from 32 copies of the lowest tops. DFT tried 1 of the lowest paths, and a lower one may exist. Moves between sites and conformers are taken to be faster than the step. One calculator jumped between all these structures, which is the likely cause of any warning on its trajectory's energy.", "known_errors": ["Against 15 barriers of small molecules on Ru, Rh, Ir and NiAl, derived from measurements (three are those of functionals that match molecular beams, one of them RPBE), the mean absolute error was 0.41 eV (46% of the mean size) in rev-vdW-DF2, 0.50 (55%) in r²SCAN+rVV10, 0.35 (39%) in optB88-vdW and 0.16 (18%) in RPBE. On average rev-vdW-DF2 put the 7 from the gas 0.56 eV (77%) too low, the 5 splittings on the surface 0.29 eV (31%) too low and the 3 recombinations 0.28 eV (22%) too high. In rev-vdW-DF2, 29 differences between them of over 0.2 eV (0.87 on average) were 58% off, and 86% had the right sign. So rev-vdW-DF2 missed our pass mark (0.2 eV and 25%, with differences under 50% off and 85% right in sign). RPBE met it. Trends between faces are barely tested. No measured case had a halogen, a precursor or a large ligand, or was on Mo or a silicide.", "In all 26 whole reactions that were checked against tabulated enthalpies (of metal halides, carbonyls and RuO₄), all four methods put the way from the gaseous precursor to the film too far uphill, by a mean 1.6 to 1.9 eV a molecule (47% to 57% of the mean size). Their spread doesn't show this error, and how it's shared among the steps is unknown.", "A random 162 steps were searched again on PET-MAD alone, about three times as hard and from another seed. In rev-vdW-DF2 its top was over 0.1 eV lower (about 14% of a typical barrier) in 24, and that much higher in 11. Only 10 of the lower ones were converged saddles that lead to the products, and those were at most 0.5 eV lower.", "As a test of the program alone, VASP made r²SCAN+rVV10 single points on the same structures for 1099 steps of smaller fragments without spin. Its barriers differed from our DFT code's by a mean 0.004 eV (0.6% of their mean size), and by at most 0.03."], "outcome": "On the lowest proposed path DFT couldn't converge this step's saddle, so the barrier is only an estimate, which may be too high or too low. The top is no stationary point: DFT relaxed it with its reacting coordinates held where PET-MAD's path was highest, and with springs on any other bond within the adsorbate that was about to part. Its distances from the slab were held too, as a first relaxation slid away from that point or was otherwise unsound. ", "reaction_energy_eV": {"rev-vdW-DF2": -1.52, "r²SCAN+rVV10": -1.71, "optB88-vdW": -1.51, "RPBE": -1.36, "range": "0.35 eV, 23% of their mean size (0.20 eV without RPBE)", "signs": "agree"}, "in_rev-vdW-DF2": {"apart": {"Ni(CH2CHCH2)(Cp)*": "C to 1 Ni (×5)", "Ni(Cp)*": "Ni to 3 Ni", "CH2CHCH2*": "C to 3 Ni (×2); C to 1 Ni"}, "at_the_top": {"bonds_to_the_slab_Å": {"C2–Ni(s)": [1.97], "C5–Ni(s)": [2.07, 2.1, 2.22], "H6–Ni(s)": [1.68], "C7–Ni(s)": [2.09]}, "own_bonds_Å": {"Ni1–C5": 1.97, "C2–C5": 1.47, "C5–H6": 1.21, "Ni1–C7": 2.01, "C5–C7": 1.5, "Ni1–C10": 2.08, "Ni1–C12": 2.12, "C10–C12": 1.44, "Ni1–C14": 2.15, "C12–C14": 1.42, "Ni1–C16": 2.1, "C14–C16": 1.43, "Ni1–C18": 2.08, "C10–C18": 1.43, "C16–C18": 1.44}, "bader_charge_e": -0.17, "bader_charges_e": {"Ni1": 0.58, "C2": -0.18, "C5": -0.31, "C7": -0.25, "C10": -0.11, "C12": -0.1, "C14": -0.1, "C16": -0.12, "C18": -0.12}, "work_function_eV": {"clean": 5.33, "with_it": 4.18}, "d_band_centre_of_the_bonded_atoms_when_clean_eV": -1.46, "moment_of_the_cell_μB": {"clean": 41.45, "with_it": 40.51}, "largest_move_of_a_slab_atom_Å": 0.16, "wavenumbers_cm-1": "14 39 45 64 80 96 124 146 219 257 298 322 354 379 407 551 562 570 691 738 763 770 774 797 805 807 808 816 863 864 876 957 981 999 1031 1035 1061 1104 1155 1228 1242 1312 1314 1370 1394 1399 1412 1931 2969 2986 3072 3076 3113 3126 3135 3142 3155", "structure_Å": "Ni1 0.00 0.00 3.47; C2 1.64 1.11 2.08; H3 1.69 2.06 2.63; H4 2.42 0.38 2.33; C5 0.33 0.62 1.62; H6 0.24 -0.59 1.67; C7 -0.88 1.29 2.19; H8 -1.88 0.86 2.14; H9 -0.79 2.30 2.59; C10 -1.19 -0.42 5.12; H11 -1.94 0.26 5.53; C12 -1.41 -1.44 4.13; H13 -2.35 -1.65 3.63; C14 -0.18 -2.11 3.89; H15 -0.01 -2.90 3.17; C16 0.82 -1.48 4.71; H17 1.87 -1.75 4.73; C18 0.19 -0.46 5.49; H19 0.68 0.17 6.23; Ni(s) 1.74 1.50 0.15; Ni(s) 0.46 -0.68 0.01; Ni(s) -0.82 1.51 0.11"}}, "notes": ["Ni(CH2CHCH2)(Cp)* is taken as it lands from the gas, with no full bond from its Ni to the slab. A form with one may be much lower, and may be the one in which it lands on another face.", "In RPBE the reactant lies above the free molecule at this structure, so that method's rates here mean little."], "run_times": ["a search for a fragment's poses with the learned potential PET-MAD (83 atoms): 794 s on 16 vCPUs (AMD EPYC).", "a search for a step's saddles with the learned potential PET-MAD (83 atoms): 2,990 s on 16 vCPUs (Intel Xeon).", "rev-vdW-DF2 search for a saddle and its ends in our DFT code, with the learned potential PET-MAD choosing the steps (83 atoms): 7,847 s on 16 vCPUs (AMD EPYC).", "rev-vdW-DF2 relaxation of a slab in our DFT code (64 atoms): 78 s on 16 vCPUs (AMD EPYC).", "rev-vdW-DF2 single point on a slab in our DFT code, with a search for lower electronic states, 3 runs (64 to 83 atoms): 123 to 435 s each on 16 vCPUs (AMD EPYC, Intel Xeon).", "r²SCAN+rVV10 single point on a slab in our DFT code, with a search for lower electronic states, 2 runs (64 to 83 atoms): 859 to 1,804 s each on 16 vCPUs (AMD EPYC, Intel Xeon).", "optB88-vdW single point on a slab in our DFT code, with a search for lower electronic states, 2 runs (64 to 83 atoms): 463 to 649 s each on 16 vCPUs (Intel Xeon).", "RPBE single point on a slab in our DFT code, with a search for lower electronic states, 2 runs (64 to 83 atoms): 175 to 187 s each on 16 vCPUs (AMD EPYC, Intel Xeon).", "searches for saddles and their ends with a learned potential, and not DFT (83 atoms): 23 s on one shared H100.", "rev-vdW-DF2 relaxation of a held top in our DFT code, with the learned potential PET-MAD choosing the steps (83 atoms): 191 s on 16 vCPUs (Intel Xeon).", "rev-vdW-DF2 force constants of an adsorbate by finite differences in our DFT code, 4 runs (83 atoms): 428 to 1,377 s each on 16 vCPUs (AMD EPYC, Intel Xeon)."]}